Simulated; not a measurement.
{"formula": "Mg3P2", "space_group": "R-3c", "property": "refractive index and optical absorption", "method": {"name": "r²SCAN by independent particles, moved to HSE06's gap, without excitons, local fields, phonons or spin–orbit coupling", "program": "dft", "known_error": "In our tests on 54 crystals with direct gaps over 1.2 eV, it missed the refractive index measured below the gap by 3% on average, while Abbe numbers were about a quarter too high, and absorption near the edge was often only half the measured."}, "notes": ["The onsets share the error of HSE06's gap. In our tests on 150 semiconductors to which it gave 1 to 4 eV, HSE06 missed the measured gap by 0.3 eV on average, and was up to about 1 eV too narrow in ionic ones.", "The remaining notes are on the crystal's structure and ground state.", "The gap in r²SCAN is typically 20 to 30% too narrow, by our tests."], "caution": "Some of these results are doubtful; see the notes after them.", "structure": {"cell": {"a": 6.612, "c": 16.44}, "sites": [["Mg", "18e", 0.2806, 0, 0.25], ["P", "12c", 0, 0, 0.1351]], "relaxed_in": "r²SCAN", "starting_structure": "a calculated one from the Open Quantum Materials Database"}, "values": {"refractive_index_at_long_wavelengths": 2.73, "electronic_permittivity": 7.43, "refractive_index_at_589_nm": 3.02, "refractive_index_at_589_nm_by_polarisation": {"across c": 3.0, "along c": 3.04}, "birefringence_at_long_wavelengths": 0.021, "birefringence_at_589_nm": 0.042, "abbe_number": null, "onset_of_direct_absorption_at_1_per_μm_eV": 2.54, "onset_above_band_gap_eV": 0.63, "onset_of_direct_absorption_at_10_per_μm_eV": 3.2, "direct_absorption_at_589_nm_per_μm": 0.079, "efficiency_of_an_ideal_solar_cell_0.5_μm_thick_by_direct_absorption_percent": 9.8}, "ground_state": {"method": "r²SCAN", "program": "dft", "energy_above_hull_meV_per_atom": 73, "magnetic_order": "none"}, "notes_on_the_results": {"notes": ["Every transition is moved up by 0.23 eV, which makes the least direct gap 1.90 eV, as in HSE06. That is also its band gap.", "The transition across r²SCAN's least direct gap, at Γ, is forbidden or nearly so: its Kane energy 2|p|²/m is under 0.01 eV. The first transition at that point whose mean Kane energy is 1 eV or more lies 0.79 eV higher.", "Direct absorption that is under 1 per μm, but can still matter in a thick piece, begins at the least direct gap of 1.90 eV.", "Some polarisation reaches 1 per μm at 2.49 eV, and at 2.69 eV all of them do, a spread of 0.20 eV. By axis, it is first reached at 2.49 eV across c and 2.69 eV along c.", "Up to 9 eV, the mean ε₂, smoothed by 0.1 eV, has a peak of 19 at 4.7 eV.", "Light of 589 nm lies above the direct gap, so the index there is the real part of a complex one, which we haven't tested and which can change fast with the wavelength. The mean index rises by 0.2923 from 656 to 486 nm, for an Abbe number of 6.9, which doesn't count, since the crystal absorbs at or near those wavelengths.", "Sunlight (AM1.5G) offers 16.9 mA/cm² above the band gap of 1.90 eV, of which a film 500 nm thick on a mirror, with no reflection at its front, absorbs 6.7. With only the radiative loss of a perfect absorber with that gap, a film's efficiency would be 9.8%.", "The remaining notes are on the crystal's structure and ground state.", "The crystal lies 73 meV per atom above another structure of this formula, a measured one (COD 1011360) in space group Ia-3."]}, "run_times": {"this_property": ["HSE06 single point with band energies (10 atoms, 50 k-points, bands at 3 k-points): 14 s on 16 vCPUs (AMD EPYC).", "r²SCAN single point with independent-particle optics (10 atoms, 108 k-points, 80 bands, k·p interpolation between the k-points): 19 s on 4 vCPUs (AMD EPYC).", "r²SCAN single point with independent-particle optics (10 atoms, 108 k-points, 1 k-point for the optics, 17 empty bands): 5 s on 4 vCPUs (AMD EPYC).", "Together these used 5.3 vCPU-minutes."]}}